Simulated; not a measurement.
{"formula": "TiNb3Ga2", "space_group": "Cmmm", "property": "optical response and colour of a metal", "method": {"name": "r²SCAN", "program": "dft", "known_error": "In our tests on 21 metals, its reflectance near 633 nm missed the measured one by 4 percentage points in the median, but by 19 to 28 in copper, TiN and AuAl₂, and in an earlier test by 38 in VN."}, "notes": ["The spectrum is that of independent particles, without local fields or spin–orbit coupling. The free electrons' damping isn't calculated, but taken as 0.1 eV. The transitions between bands are smeared by 0.1 eV, and their lifetimes, which would smooth peaks and dips, are left out.", "A reflectance is a flat surface's at normal incidence, and the colour is that of its mirror reflection in daylight. They and ε are means over polarisations. The film is free-standing and has that mean ε, and the sunlight is AM1.5G. The sphere is far smaller than the wavelength, and a value for a range is a mean over photon energy. The dip is the lowest clear local minimum from 390 to 750 nm, and its place is only rough.", "The lowest plasmon is taken as the first energy at which ε₁ rises through zero with an ε₂ under 2, or under 5 if that zero is sharp. The strongest peak of energy loss can lie far higher. Over 8 eV ε₁ often grazes zero, so the plasmon can be many eV wide, and another zero could have counted. Its energy hasn't been tested against measurement."], "structure": {"cell": {"a": 3.759, "b": 13.211, "c": 4.025}, "sites": [["Ti", "2a", 0, 0, 0], ["Nb", "2c", 0.5, 0, 0.5], ["Nb", "4j", 0, 0.17, 0.5], ["Ga", "4i", 0, 0.341, 0]], "relaxed_in": "r²SCAN", "starting_structure": "a calculated one from the Alexandria database"}, "values": {"unscreened_plasma_energy_of_free_electrons_eV": 3.74, "least_unscreened_plasma_energy_over_polarisations_eV": 3.14, "polarisation_of_plasmon_and_onset": "along a", "lowest_plasmon_eV": 18.65, "interband_onset_eV": null, "reflectance_percent": {"450 nm": 52, "550 nm": 55, "633 nm": 56, "650 nm": 56}, "permittivity_at_633_nm": {"ε1": 0.6, "ε2": 22}, "dip_in_reflectance": {"wavelength_nm": 420, "reflectance_percent": 51}, "interband_ε2": {"0.5 eV": 89, "0.75 eV": 57, "1 eV": 47, "1.25 eV": 36, "1.5 eV": 29, "2 eV": 22, "3 eV": 20, "5 eV": 9.8}, "colour_CIELAB": {"L*": 79, "a*": 0, "b*": 2, "C*": 3}, "sunlight_absorbed_by_an_opaque_piece_percent": 39, "daylight_through_a_10_nm_film_percent": 21, "width_of_hyperbolic_range_eV": 0.0, "absorption_of_a_small_sphere_in_water_um2_per_um3": {"400 to 700 nm": 12, "700 to 1350 nm": 4.3}, "mean_interband_ε2_from_800_to_2500_nm": 48}, "ground_state": {"method": "r²SCAN", "program": "dft", "energy_above_hull_meV_per_atom": 113, "magnetic_order": "none"}, "notes_on_the_results": {"notes": ["The free electrons' plasma energy is 3.74 eV (4.1 along a, 3.9 along b and 3.1 along c). The plasmon is given for light polarised along a, where the crystal conducts best. That polarisation's ε₁ first rises through zero at 2.86 eV, but with an ε₂ of 15 that is too damped to count as a plasmon. The lowest zero that is sharp, or has little loss, is the plasmon at 18.65 eV.", "For light polarised along a, the ε₂ of the transitions between bands is already over 1 at 0.3 eV, the lowest energy that is looked at, so no onset is given. A clear window, in which it stays under 1 just above the plasmon, is looked for only where the plasmon lies under 5 eV.", "At 633 nm, by axis, ε is −4.1 + 23i along a, −1.7 + 21i along b and 7.6 + 23i along c. Depending on the polarisation, it reflects 59% along a, 56% along b and 52% along c, a contrast of 8 points by the unrounded values.", "The absorption of a small sphere of it in water has no strong, clear peak between 0.5 and 5 eV, but rises to 56 μm² per μm³ by 5 eV. The sphere's plasmon needs ε₁ near −3.5 and a small ε₂.", "From 1.01 eV to 2.85 eV, ε₁ is negative for one polarisation and positive for another, and that is the widest of several such stretches. But to count as hyperbolic it has to be larger in size than ε₂ in both, and no such range is 0.05 eV wide. Within that stretch it comes nearest at 1.76 eV, where ε is −5.9 + 28i along a, −5.7 + 24i along b and 5.2 + 22i along c."]}, "run_times": {"this_property": ["r²SCAN single point with independent-particle optics (6 atoms, 576 k-points, 91 bands, k·p interpolation between the k-points): 80 s on 4 vCPUs (Intel Xeon)."]}}